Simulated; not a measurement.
{"formula": "C14H12CoN4O2", "space_group": "C2/c", "property": "orbital make-up of the electronic states", "method": {"name": "r²SCAN+rVV10, with Löwdin's projections of the states", "program": "our DFT code", "known_error": "In our tests on 61 crystals, our DFT code and VASP agreed within 0.05 eV on a centre and 1 point on a share nine times in ten, but another choice of orbitals often changes a share by 10 to 60% of itself, and typically moves a centre by 0.1 eV, or by 0.3 for an early metal's d and 0.7 for a metal's p."}, "notes": ["Our DFT code projects the states on free atoms' orbitals, made orthogonal by Löwdin's method, and our own script averages over energy, so counts and shares are approximate.", "A shell's centre is the mean energy of the middle 80% of its filled states, over all its element's atoms, and its marks are the means around their 10% and 90% points. Its count includes its share of the bonds, so a formally empty shell has one too.", "Energies are from the valence-band top, and states are counted down to −12 eV. A shell may have gaps between its marks, so its centre is a mean and needn't be a level. Weight in a distant band can pull a mark far out, and the centre too.", "The shares of the highest filled and the lowest empty state are means over any states that are degenerate with them. Those within 0.3 eV can differ, since a flatter band nearby can outweigh that state.", "The rest of the states lies in shells that aren't named, such as most elements' outer s, or in no orbital, as between the atoms. Most metals' empty p shells aren't projected on, so their neighbours' counts and shares take in part of that weight.", "The remaining notes are on the crystal's structure and ground state.", "Without a U, the gap in r²SCAN+rVV10 of a compound with moments on an open d shell can be several times too narrow.", "r²SCAN+rVV10 can choose the wrong magnetic order, or give one to a crystal that really has none."], "caution": "Some of these results are doubtful; see the notes after them.", "values": {"filled_shells": {"Co 3d": {"electrons_per_atom": 7.2, "centre_eV": -2.1, "lower_mark_eV": -5.5, "upper_mark_eV": -0.2}, "C 2p": {"electrons_per_atom": 2.6, "centre_eV": -5.6, "lower_mark_eV": -9.6, "upper_mark_eV": -2.3}, "O 2p": {"electrons_per_atom": 4.6, "centre_eV": -4.91, "lower_mark_eV": -7.7, "upper_mark_eV": -1.4}, "N 2p": {"electrons_per_atom": 3.8, "centre_eV": -4.58, "lower_mark_eV": -8.8, "upper_mark_eV": -1.4}, "H 1s": {"electrons_per_atom": 0.7, "centre_eV": -6.36, "lower_mark_eV": -10.4, "upper_mark_eV": -3.6}}, "shares_within_0.3_eV_of_the_valence_band_top_percent": {"Co 3d": 73, "N 2p": 10, "O 2p": 9, "C 2p": 7, "the rest": 1}, "shares_within_0.3_eV_of_the_conduction_band_bottom_percent": {"Co 3d": 71, "C 2p": 14, "N 2p": 6, "O 2p": 3, "the rest": 6}, "shares_of_the_highest_filled_state_percent": {"Co 3d": 70, "N 2p": 12, "O 2p": 11, "C 2p": 6, "the rest": 1}, "shares_of_the_lowest_empty_state_percent": {"Co 3d": 77, "C 2p": 10, "O 2p": 4, "N 2p": 3, "the rest": 7}, "other_spins_edge_below_the_valence_band_top_eV": 0.82, "other_spins_edge_above_the_conduction_band_bottom_eV": 0.71, "top_and_bottom_have_opposite_spins": false}, "structure": {"cell": {"a": 16.674, "b": 4.362, "c": 18.502, "beta": 96.24}, "sites": [["Co", "4e", 0, 0.0458, 0.25], ["C", "8f", 0.0451, 0.3497, 0.3896], ["C", "8f", 0.0894, 0.4729, 0.9414], ["C", "8f", 0.1134, 0.2887, 0.6554], ["C", "8f", 0.1442, 0.3861, 0.3124], ["C", "8f", 0.1638, 0.355, 0.9274], ["C", "8f", 0.1915, 0.433, 0.8613], ["C", "8f", 0.2134, 0.1603, 0.9818], ["O", "8f", 0.152, 0.4407, 0.6178], ["N", "8f", 0.0713, 0.2824, 0.3253], ["N", "8f", 0.0757, 0.1385, 0.6931], ["H", "8f", -0.0134, 0.2567, 0.3981], ["H", "8f", 0.0666, 0.4263, 0.9929], ["H", "8f", 0.1639, 0.3197, 0.2607], ["H", "8f", 0.1766, 0.0807, 0.0235], ["H", "8f", 0.2354, -0.0393, 0.9544], ["H", "8f", 0.2495, 0.3504, 0.8481]], "relaxed_in": "r²SCAN+rVV10", "starting_structure": "a measured one from the Crystallography Open Database"}, "ground_state": {"method": "r²SCAN+rVV10", "program": "our DFT code", "energy_above_hull_meV_per_atom": 192, "magnetic_order": "ferromagnetic", "kind_of_order_is_decided_in_this_method": false}, "notes_on_the_results": {"notes": ["What a shell has below the lowest energy that is counted, as in the 2s bands of N, O and F, is left out, so its count can be short. That limit may run through a band here, so the marks and centres of H 1s may depend on it.", "The remaining notes are on the crystal's structure and ground state.", "Its volume ends 9% smaller and its cell's b ends 10% shorter than in the measured structure from which it began. The calculation leaves out thermal and zero-point expansion.", "The magnetic order is undecided, since the lowest states are too close to rank with confidence.", "The gap depends on the order: in r²SCAN+rVV10 and on the same k-points, another state, with opposed spins and no net moment, has a gap that is 0.13 eV wider."]}, "run_times": {"this_property": ["Our DFT code, r²SCAN+rVV10 single point with density of states (66 atoms, 108 k-points, 507-point k-mesh for the density of states, spin-polarised): 21 min on 16 vCPUs (AMD EPYC)."]}}